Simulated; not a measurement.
{"material": "Pm-3m ScAl₃(111) on P6₃/mmc Re(0001)", "family": "joints between two conductors", "design": {"substrate": "Re", "film": "ScAl3", "fit": 1}, "method": "One abrupt interface between two stoichiometric slabs in vacuum, at 0 K, with the film strained to the substrate. Indices are on the axes of each space group's standard setting. Each crystal was relaxed beforehand in r²SCAN+rVV10 in VASP. The learned potential PET-MAD ranked its faces and endings, and with D3 chose the arrangement, and but for magnetic metals and some other magnets set the film's thinning and inner displacements and each slab's far face, which DFT holds as they are. r²SCAN+rVV10 in our DFT code (PAW, 480 eV, dipole correction) relaxed up to 6 Å on each side of the interface, and the same atoms of each slab alone, for up to three pairs of endings. The values are those of the pair with the highest work of separation less the cost of its two cuts, which is the potential's less what the bare slabs gain in DFT.", "check_against_measurements": {"summary": "The works were compared with published values for 30 pairs. The 6 pairs of solid elements, whose values rest on estimated surface energies, were 0.27 J/m² off (root mean square), but the 24 of a metal on a carbide, nitride or boride, mostly measured as liquid drops and then raised by 28% (the median by which the solid metals' calculated surface energies exceed their liquids' measured surface tensions), were 1.3 J/m² too high on average, and their differences hardly beat predicting none (1.15 against 1.26 J/m²). The work functions of 41 faces, nearly all of elements, were 0.31 eV off, and 0.11 eV too low on average. Works between other compounds, and the distance, are unchecked. About a fifth of the library was added after this comparison: most of its magnets, ordered alloys and semimetals, every crystal of over 24 atoms, and those with Pr, Nd or a noble gas.", "properties": {"work of separation": {"bar": "missed, with an error in a change of 1.18 J/m², against a bar of 0.45 and 1.44 for predicting no change", "least_change_taken_as_resolved": "1.45 J/m²"}, "contact potential": {"bar": "missed, with an error in a change of 0.41 eV, against a bar of 0.30 and 0.82 for predicting no change", "least_change_taken_as_resolved": "0.45 eV"}}}, "warnings": ["Nothing tests how far the two crystals would react in time, or whether this interface could be grown. Other faces, endings or oxygen contents can give very different values."], "substrate": {"formula": "Re", "space_group": "P6_3/mmc", "lattice_lengths_A": [2.751, 2.751, 4.448], "face": "(0001)", "cells_in_the_ending": 1, "outer_planes_before_relaxing": "Re, Re at 2.2 Å", "bare_work_function_eV": 5.1}, "film": {"formula": "ScAl3", "space_group": "Pm-3m", "lattice_lengths_A": [4.079, 4.079, 4.079], "face": "(111)", "cells_in_the_ending": 1, "outer_planes_before_relaxing": "ScAl₃, ScAl₃ at 2.4 Å", "on_the_relaxed_bare_face": "each element's outermost atom lies at a depth of 0.0 Å for Al and 0.2 Å for Sc", "note": "The lattice lengths are the unstrained crystal's, and the bare levels the strained film's.", "bare_work_function_eV": 4.39}, "fit": "3 cells of ScAl₃(111) on 13 of Re(0001), with [1-21] along [7-5-20], in 85.2 Å² and 138 atoms; the film is strained by −0.7% and −0.7% in the plane and +0.6% along its normal", "values": {"work_of_separation_J_per_m2": 3.96, "shortest_distance_across_A": 2.52, "contact_potential_eV": -0.72}, "standard_errors": {}, "definitions": {"work_of_separation_J_per_m2": "The energy to part the interface into two relaxed slabs, with the film still strained.", "shortest_distance_across_A": "The shortest distance between an atom of the substrate and one of the film.", "contact_potential_eV": "The film's work function less the substrate's, on the bare faces that join."}, "search": ["the learned potential PET-MAD, with D3's dispersion, relaxed 32 placings, and has a work of separation of 4.41 J/m² for this one", "Re ends, before relaxing and in one cell of its face, in Re, Re at 2.2 Å", "ScAl₃ ends, before relaxing and in one cell of its face, in ScAl₃, ScAl₃ at 2.4 Å"], "other_endings": [], "bonding": "shortest distance across 2.52 Å (Al–Re, the film's atom first); contacts within 1.17 times their covalent radii and 0.7 Å of both atoms' shortest: Al–Re 28.2 per nm² at 2.52–2.99 Å, Sc–Re 8.2 per nm² at 2.60–2.91 Å", "structure": {"cell_A": [[-2.751, 9.53, 0.0], [-6.877, -7.147, 0.0], [0.0, 0.0, 36.0]], "symbols": "Re Re Re Re Re Re Re Re Re Re Re Re Re Re Re Re Re Re Re Re Re Re Re Re Re Re Re Re Re Re Re Re Re Re Re Re Re Re Re Re Re Re Re Re Re Re Re Re Re Re Re Re Re Re Re Re Re Re Re Re Re Re Re Re Re Re Re Re Re Re Re Re Re Re Re Re Re Re Sc Al Al Al Sc Al Al Al Sc Al Al Al Sc Al Al Al Sc Al Al Al Sc Al Al Al Sc Al Al Al Sc Al Al Al Sc Al Al Al Sc Al Al Al Sc Al Al Al Sc Al Al Al Sc Al Al Al Sc Al Al Al Sc Al Al Al", "substrate_atoms": 78, "positions_from_the_learned_potential_A": [[-5.5, -3.18, 6.57], [-4.13, -3.97, 8.68], [-5.5, -3.18, 10.94], [-4.14, -3.98, 13.14], [-5.51, -3.15, 15.42], [-4.19, -3.91, 17.63], [-6.88, -0.79, 6.57], [-5.5, -1.59, 8.68], [-6.88, -0.79, 10.94], [-5.51, -1.59, 13.15], [-6.91, -0.79, 15.43], [-5.48, -1.5, 17.59], [-8.25, 1.59, 6.57], [-6.88, 0.79, 8.68], [-8.25, 1.59, 10.94], [-6.87, 0.8, 13.18], [-8.25, 1.58, 15.45], [-6.85, 0.79, 17.61], [-4.13, -0.79, 6.57], [-2.75, -1.59, 8.68], [-4.13, -0.79, 10.94], [-2.75, -1.59, 13.16], [-4.16, -0.76, 15.34], [-2.74, -1.59, 17.28], [-5.5, 1.59, 6.57], [-4.13, 0.79, 8.68], [-5.5, 1.59, 10.94], [-4.12, 0.81, 13.14], [-5.49, 1.59, 15.45], [-4.05, 0.82, 17.64], [-6.88, 3.97, 6.57], [-5.5, 3.18, 8.68], [-6.88, 3.97, 10.94], [-5.51, 3.18, 13.18], [-6.88, 3.97, 15.44], [-5.52, 3.2, 17.61], [-2.75, 1.59, 6.57], [-1.38, 0.79, 8.68], [-2.75, 1.59, 10.94], [-1.37, 0.81, 13.15], [-2.72, 1.58, 15.43], [-1.3, 0.73, 17.59], [-4.13, 3.97, 6.57], [-2.75, 3.18, 8.68], [-4.13, 3.97, 10.94], [-2.75, 3.18, 13.17], [-4.12, 3.94, 15.43], [-2.73, 3.14, 17.61], [-5.5, 6.35, 6.57], [-4.13, 5.56, 8.68], [-5.5, 6.35, 10.94], [-4.12, 5.55, 13.15], [-5.52, 6.3, 15.34], [-4.22, 5.53, 17.59], [-6.88, -5.56, 6.57], [-8.25, 3.18, 8.68], [-6.88, -5.56, 10.94], [-8.25, 3.17, 13.18], [-6.86, -5.54, 15.43], [-8.26, 3.15, 17.61], [-1.38, 3.97, 6.57], [-6.88, -3.97, 8.68], [-1.38, 3.97, 10.94], [-6.88, -3.97, 13.17], [-1.38, 3.97, 15.42], [-6.86, -3.93, 17.62], [-2.75, 6.35, 6.57], [-8.25, -1.59, 8.68], [-2.75, 6.35, 10.94], [-8.25, -1.59, 13.17], [-2.77, 6.33, 15.43], [-8.3, -1.6, 17.62], [-1.38, -0.79, 6.57], [-2.75, 7.94, 8.68], [-1.38, -0.79, 10.94], [-2.73, 7.93, 13.14], [-1.32, -0.79, 15.33], [-2.75, 7.85, 17.64], [-5.98, -0.81, 29.35], [-2.56, 2.74, 29.43], [-3.24, -0.0, 29.43], [-5.27, 1.96, 29.43], [-6.9, 2.36, 26.96], [-4.83, 0.38, 27.02], [-4.14, 3.14, 27.02], [-7.6, -0.42, 27.02], [-3.69, 1.56, 24.64], [-7.13, -2.01, 24.64], [-6.44, 0.77, 24.63], [-4.38, -1.22, 24.64], [-5.99, -0.86, 22.29], [-2.57, 2.74, 22.29], [-3.26, -0.04, 22.27], [-5.29, 1.93, 22.29], [-6.9, 2.35, 20.02], [-5.02, 0.2, 19.87], [-4.14, 3.16, 19.83], [-7.56, -0.42, 19.84], [-0.48, 0.77, 29.35], [-3.93, -2.82, 29.43], [-7.36, 3.97, 29.43], [-6.65, -3.6, 29.43], [-1.4, 3.95, 26.96], [-6.2, -5.18, 27.02], [-5.52, -2.42, 27.02], [-2.09, 1.17, 27.02], [-5.06, -4.0, 24.64], [-1.62, -0.42, 24.64], [-0.94, 2.36, 24.63], [-8.51, 2.75, 24.64], [-0.51, 0.8, 22.3], [-3.89, -2.83, 22.27], [-7.34, 3.96, 22.28], [-6.64, -3.62, 22.29], [-1.4, 3.95, 20.06], [-6.23, -5.2, 19.84], [-5.46, -2.68, 19.86], [-2.36, 1.25, 19.87], [-4.61, 4.74, 29.35], [-8.06, 1.15, 29.43], [-1.86, 5.55, 29.43], [-3.9, 7.52, 29.43], [-2.77, -1.61, 26.96], [-3.45, 5.94, 27.02], [-2.77, 8.7, 27.02], [-6.22, 5.14, 27.02], [-2.31, 7.12, 24.64], [-5.75, 3.55, 24.64], [-5.06, 6.33, 24.63], [-3.0, 4.34, 24.64], [-4.57, 4.74, 22.29], [-8.07, 1.17, 22.28], [-1.86, 5.57, 22.29], [-3.92, 7.55, 22.27], [-2.78, -1.63, 19.92], [-3.24, 6.14, 19.86], [-2.84, 8.96, 19.88], [-5.96, 5.05, 19.86]], "relaxed_positions_A": [[-5.5, -3.18, 6.57], [-4.13, -3.97, 8.68], [-5.5, -3.18, 10.94], [-4.14, -3.97, 13.08], [-5.5, -3.15, 15.43], [-4.18, -3.92, 17.59], [-6.88, -0.79, 6.57], [-5.5, -1.59, 8.68], [-6.88, -0.79, 10.94], [-5.51, -1.59, 13.1], [-6.89, -0.78, 15.44], [-5.49, -1.52, 17.56], [-8.25, 1.59, 6.57], [-6.88, 0.79, 8.68], [-8.25, 1.59, 10.94], [-6.88, 0.79, 13.1], [-8.25, 1.57, 15.43], [-6.84, 0.79, 17.57], [-4.13, -0.79, 6.57], [-2.75, -1.59, 8.68], [-4.13, -0.79, 10.94], [-2.76, -1.59, 13.11], [-4.15, -0.75, 15.38], [-2.75, -1.6, 17.3], [-5.5, 1.59, 6.57], [-4.13, 0.79, 8.68], [-5.5, 1.59, 10.94], [-4.13, 0.8, 13.09], [-5.49, 1.6, 15.44], [-4.06, 0.8, 17.59], [-6.88, 3.97, 6.57], [-5.5, 3.18, 8.68], [-6.88, 3.97, 10.94], [-5.51, 3.18, 13.11], [-6.89, 3.97, 15.43], [-5.53, 3.21, 17.56], [-2.75, 1.59, 6.57], [-1.38, 0.79, 8.68], [-2.75, 1.59, 10.94], [-1.39, 0.79, 13.11], [-2.73, 1.58, 15.43], [-1.32, 0.74, 17.55], [-4.13, 3.97, 6.57], [-2.75, 3.18, 8.68], [-4.13, 3.97, 10.94], [-2.76, 3.18, 13.11], [-4.12, 3.95, 15.43], [-2.73, 3.13, 17.55], [-5.5, 6.35, 6.57], [-4.13, 5.56, 8.68], [-5.5, 6.35, 10.94], [-4.13, 5.55, 13.11], [-5.52, 6.31, 15.38], [-4.2, 5.52, 17.55], [-6.88, -5.56, 6.57], [-8.25, 3.18, 8.68], [-6.88, -5.56, 10.94], [-8.27, 3.17, 13.11], [-6.86, -5.54, 15.43], [-8.27, 3.14, 17.56], [-1.38, 3.97, 6.57], [-6.88, -3.97, 8.68], [-1.38, 3.97, 10.94], [-6.89, -3.98, 13.11], [-1.37, 3.97, 15.42], [-6.85, -3.94, 17.55], [-2.75, 6.35, 6.57], [-8.25, -1.59, 8.68], [-2.75, 6.35, 10.94], [-8.26, -1.59, 13.11], [-2.76, 6.33, 15.42], [-8.3, -1.59, 17.55], [-1.38, -0.79, 6.57], [-2.75, 7.94, 8.68], [-1.38, -0.79, 10.94], [-2.76, 7.93, 13.09], [-1.33, -0.79, 15.37], [-2.77, 7.86, 17.59], [-5.97, -0.81, 29.36], [-2.54, 2.75, 29.44], [-3.22, 0.0, 29.44], [-5.26, 1.96, 29.44], [-6.88, 2.37, 26.97], [-4.81, 0.39, 27.03], [-4.13, 3.15, 27.03], [-7.58, -0.41, 27.03], [-3.67, 1.57, 24.65], [-7.11, -2.0, 24.65], [-6.42, 0.78, 24.64], [-4.36, -1.21, 24.65], [-5.97, -0.86, 22.27], [-2.55, 2.75, 22.28], [-3.24, -0.03, 22.27], [-5.27, 1.94, 22.28], [-6.89, 2.36, 19.97], [-5.0, 0.22, 19.86], [-4.14, 3.19, 19.78], [-7.53, -0.43, 19.78], [-0.46, 0.78, 29.36], [-3.92, -2.81, 29.44], [-7.35, 3.97, 29.44], [-6.63, -3.59, 29.44], [-1.38, 3.96, 26.97], [-6.19, -5.17, 27.03], [-5.5, -2.41, 27.03], [-2.08, 1.18, 27.03], [-5.05, -3.99, 24.65], [-1.61, -0.41, 24.65], [-0.92, 2.37, 24.64], [-8.49, 2.76, 24.65], [-0.5, 0.81, 22.28], [-3.87, -2.82, 22.27], [-7.32, 3.96, 22.28], [-6.63, -3.61, 22.28], [-1.38, 3.96, 19.97], [-6.23, -5.19, 19.78], [-5.44, -2.68, 19.85], [-2.34, 1.26, 19.84], [-4.59, 4.75, 29.36], [-8.04, 1.16, 29.44], [-1.84, 5.56, 29.44], [-3.88, 7.52, 29.44], [-2.75, -1.6, 26.97], [-3.44, 5.95, 27.03], [-2.75, 8.71, 27.03], [-6.2, 5.15, 27.03], [-2.3, 7.13, 24.65], [-5.73, 3.56, 24.65], [-5.05, 6.34, 24.64], [-2.99, 4.35, 24.65], [-4.54, 4.76, 22.28], [-8.05, 1.18, 22.29], [-1.83, 5.58, 22.28], [-3.9, 7.56, 22.27], [-2.76, -1.61, 19.9], [-3.23, 6.13, 19.84], [-2.82, 8.98, 19.85], [-5.96, 5.06, 19.85]], "largest_force_eV_per_A": 0.069}, "run_times": ["structure search with the learned potential PET-MAD and D3 (138 atoms): 186 s on 16 vCPUs (AMD EPYC).", "r²SCAN+rVV10 relaxation of a slab in our DFT code, 3 runs (60 to 138 atoms): 37 to 403 s each on 16 vCPUs (AMD EPYC, Intel Xeon).", "r²SCAN+rVV10 single point of a slab in our DFT code, 3 runs (60 to 138 atoms): 28 to 452 s each on 16 vCPUs (AMD EPYC, Intel Xeon)."]}